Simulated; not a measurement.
{"formula": "AgAu3Al2", "space_group": "C2/m", "property": "Bader charges", "method": {"name": "r²SCAN, with Bader's analysis of the density", "program": "our DFT code", "known_error": "In our tests on over 100 crystals, our DFT code's and VASP's mean charges of an element differed by 0.01 e in the median, and by about 0.3 e at most, in perchlorates, where our DFT code's match a calculation with all the electrons."}, "notes": ["Sites are numbered by element in the order of the structure's list, and are given only where an element's atoms differ by 0.05 e or more.", "A Bader charge is not an oxidation state: in a salt it's usually smaller, and in an alloy it also counts how the atoms share the space.", "Our own script averages the atoms' charges, and gives any maximum of the density on a bond between two like atoms of a non-metal or metalloid to those atoms.", "Electrons between the atoms, as in an electride, count as an atom's unless the density has a maximum there.", "The values leave out spin–orbit coupling."], "values": {"mean_charges_e": {"Ag": 0.01, "Au": -1.21, "Al": 1.81}, "charges_of_unlike_sites_e": {"Au1": -1.06, "Au2": -1.04, "Au3": -1.53, "Al1": 1.87, "Al2": 1.74}, "mean_basin_volumes_Å3": {"Ag": 16.7, "Au": 23.6, "Al": 7.5}}, "structure": {"cell": {"a": 12.004, "b": 4.955, "c": 7.504, "beta": 113.41}, "sites": [["Ag", "4i", 0.1258, 0, 0.1256], ["Au", "4i", 0.0417, 0, 0.7104], ["Au", "4i", 0.3032, 0, 0.9418], ["Au", "4i", 0.3661, 0, 0.413], ["Al", "4i", 0.1961, 0, 0.5421], ["Al", "4i", 0.4753, 0, 0.7934]], "relaxed_in": "r²SCAN", "starting_structure": "a calculated one from the Alexandria database"}, "ground_state": {"method": "r²SCAN", "program": "our DFT code", "energy_above_hull_meV_per_atom": 72, "magnetic_order": "none"}, "run_times": {"this_property": ["Our DFT code, r²SCAN single point with Bader charges (12 atoms, 480 k-points): 20 s on 16 vCPUs (AMD EPYC)."]}}